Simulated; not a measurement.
{"formula": "Tl4CdI6", "space_group": "P4/mnc", "property": "the gap in a hybrid whose exact exchange follows the crystal's screening at every distance", "method": {"name": "a range-separated dielectric-dependent hybrid, starting from the crystal as relaxed in r²SCAN+rVV10", "program": "dft", "run_in": "DD-RSH-CAM with spin–orbit coupling", "in_general": "DD-RSH-CAM (Chen et al., 2018, Phys. Rev. Materials 2, 073803) has full exact exchange at short range, and at long range a share 1/ε∞, by r²SCAN. Elements beyond Ni bring spin–orbit coupling, except beside some lanthanides. Zero-point motion is omitted. On 37 semiconductors without O or Cu, at measured cells, its mean error was 0.16 eV, and plain HSE06's 0.22. Many oxides' gaps are 0.5 to 1 eV too wide. The DFT code gives the permittivity, the screening and the levels. Our own scripts fit the range, and find the band edges, taking levels between the k-mesh's points from a like hybrid of shorter range."}, "structure": {"cell": {"a": 9.102, "c": 9.706}, "sites": [["Tl", "8g", 0.1457, 0.6457, 0.25], ["Cd", "2a", 0, 0, 0], ["I", "4e", 0, 0, 0.2933], ["I", "8h", 0.1417, 0.3122, 0]], "relaxed_in": "r²SCAN+rVV10", "starting_structure": "a measured one from the Crystallography Open Database"}, "values": {"band_gap_by_DD-RSH-CAM_in_eV": 2.6, "excess_of_the_least_direct_gap_over_the_band_gap_by_DD-RSH-CAM_in_eV": 0, "electronic_permittivity_by_r²SCAN": 6.11, "inverse_range_of_the_screening_in_Å⁻¹": 1.15}, "notes_on_the_results": {"notes": ["The DFT code calculated the crystal as relaxed in r²SCAN+rVV10, with no atom moved, and made its orbitals self-consistent in the dielectric-dependent hybrid DD-RSH-CAM. Here its share of exact exchange falls from 100% at short range to 16.4% at long range, and the rest is PBE's. The share is half way down when two electrons are 0.41 Å apart.", "The share at long range is the inverse of the electronic permittivity, which by perturbation theory in r²SCAN is 6.11, the mean of the principal values 6.10, 6.10 and 6.14.", "The inverse range, μ = 1.15 Å⁻¹, is fitted to the screening, as calculated at 1830 wavevectors in the random-phase approximation on r²SCAN's bands.", "Band gap in DD-RSH-CAM, with spin–orbit coupling: 2.60 eV, direct, at Γ. Without the coupling the band gap is 2.93 eV. The change that the coupling makes was found on a coarser k-mesh."]}, "run_times": {"this_calculation": ["r²SCAN DFPT permittivity and Born charges with their ground state (22 atoms, 3×3×3 k-mesh, further k-points of its own for the field's response): 59 s on 16 vCPUs (AMD EPYC).", "RPA@r²SCAN dielectric matrix at one q-point with its ground state (22 atoms, 1 k-point, 3,355 empty bands, 100 eV screening cutoff): 1.7 min on 16 vCPUs (AMD EPYC).", "DD-RSH-CAM single point (22 atoms, 3×3×3 k-mesh): 1.9 min on 32 vCPUs (AMD EPYC).", "DD-RSH-CAM single point (22 atoms, 4 k-points): 2.9 min on 16 vCPUs (Intel Xeon).", "DD-RSH-CAM's screened stand-in single point with band energies (22 atoms, 3×3×3 k-mesh, bands at 5 k-points): 5.6 min on 32 vCPUs (Intel Xeon).", "DD-RSH-CAM's screened stand-in single point with band energies (22 atoms, 4 k-points, bands at 3 k-points): 2.1 min on 16 vCPUs (AMD EPYC).", "r²SCAN+SOC single point with band energies (22 atoms, 8 k-points, with a search for the band edges over many further k-points): 41 s on 16 vCPUs (AMD EPYC).", "DD-RSH-CAM+SOC single point (22 atoms, 4 k-points): 59 min on 32 vCPUs (Intel Xeon).", "Together these used 38 vCPU-hours."]}}